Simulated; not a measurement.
{"formula": "BaCaGa4O8", "space_group": "P-31m", "property": "electronic permittivity and Born charges", "method": {"name": "HSE06 perturbation theory, with the ions held, on the structure from r²SCAN", "program": "dft", "known_error": "In our tests of HSE06 on 19 crystals without moments, the electronic permittivity was typically 2% from the measured one, and at worst 35% too low."}, "notes": ["The indices and the reflectance, at normal incidence, hold well below the gap and above the vibrations, and the polarisability is by Clausius and Mossotti's relation. A single permittivity is a mean over directions, and the single index and the reflectance follow from the mean electronic permittivity. The principal indices are listed lowest first, and the birefringence is their spread.", "Tensors have x along a and y in the plane of a and b, and a Born tensor is that of the atom at its site's listed position, with a row for each direction of the field. An element's sites are numbered in the structure's order.", "The structure's stability wasn't tested in HSE06.", "The remaining notes are on the crystal's structure and ground state.", "The gap in r²SCAN is typically 20 to 30% too narrow, by our tests."], "values": {"electronic_permittivity": 3.2, "refractive_index": 1.79, "principal_refractive_indices": [1.75, 1.81, 1.81], "birefringence": 0.06, "reflectance_below_the_gap": 0.08, "electronic_polarisability_Å3_per_formula_unit": 19.4, "electronic_permittivity_tensor": [[3.28, 0, 0], [0, 3.28, 0], [0, 0, 3.06]], "born_charges_e": [{"site": "Ba", "mean": 2.59, "tensor": [[2.78, 0, 0], [0, 2.78, 0], [0, 0, 2.21]]}, {"site": "Ca", "mean": 2.59, "tensor": [[2.31, 0, 0], [0, 2.31, 0], [0, 0, 3.15]]}, {"site": "Ga", "mean": 2.67, "tensor": [[2.77, 0.17, 0], [-0.17, 2.77, 0], [0, 0, 2.48]]}, {"site": "O1", "mean": -1.96, "tensor": [[-1.67, 0, 0], [0, -1.67, 0], [0, 0, -2.53]]}, {"site": "O2", "mean": -1.99, "tensor": [[-1.88, 0, 0.21], [0, -2.4, 0], [0.29, 0, -1.7]]}]}, "structure": {"cell": {"a": 5.346, "c": 7.74}, "sites": [["Ba", "1a", 0, 0, 0], ["Ca", "1b", 0, 0, 0.5], ["Ga", "4h", "1/3", "2/3", 0.2363], ["O", "2c", "1/3", "2/3", 0], ["O", "6k", 0.3378, 0, 0.3039]], "relaxed_in": "r²SCAN", "starting_structure": "a calculated one from the Open Quantum Materials Database"}, "ground_state": {"method": "r²SCAN", "program": "dft", "energy_above_hull_meV_per_atom": 0, "magnetic_order": "none"}, "run_times": {"this_property": ["HSE06 single point (14 atoms, 18 k-points): 19 s on 16 vCPUs (Intel Xeon).", "HSE06 DFPT permittivity and Born charges with their ground state (14 atoms, 18 k-points, further k-points of its own for the field's response): 45 s on 16 vCPUs (Intel Xeon).", "Together these used 17 vCPU-minutes."]}}